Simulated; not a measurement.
{"material": "amorphous SiO₂/largely crystalline HfO₂ with an oxide layer of 50% Dy and 50% Li", "family": "dipole layers between amorphous silica and largely crystalline hafnia", "design": {"dopant": "Li", "codopant": "Dy", "share": 50}, "added_cations_1e14_per_cm2": {"Dy": 3.63, "Li": 3.63}, "method": "Learned potentials made this structure. NEP89 quenched the two films, and PET-MAD relaxed them, and then, with every mass set to 25 u, melted the middle of the stack at 5000 K, held it at 3200 K for 4.5 ps, cooled it to 1400 K in 9 ps and then to 100 K, and relaxed it. r²SCAN in our DFT code at 500 eV (PAW, Γ point, dipole correction) then relaxed it for up to 12 steps, towards 0.12 eV/Å. Atoms tagged 0 stayed where the potentials put them, and those tagged 2 moved as one body. The undoped stacks' and crystalline oxides' values were calculated beforehand in our DFT code, with the same PAW files. A threshold shift is the vacuum step of a blank, which is the same stack with a layer of HfO₂, less this stack's. The learned potential is poor for open 4f shells, so it melted Y in place of Dy, and only the DFT relaxation tells the two apart. There Dy is trivalent, with its 4f electrons held in the core, so their levels are left out of the gap.", "check_against_measurements": "This method missed its check: for six elements, differences between mean shifts were 0.32 V off, where 0.25 was allowed and predicting no change gives 0.44. That supports a large change's direction, and not its size. The other quantities are unchecked. Measured with Dy alone, in other stacks: about −0.25 V from a 1 nm cap, of which an unknown share reached the interface (Van Elshocht et al., Journal of Vacuum Science and Technology B 27, 209, 2009). No measured shift was compared for Li.", "limits": "There is no silicon channel, gate metal or fixed charge, and the layer was put at the interface by hand. The potentials have no explicit long-range electrostatics. PET-MAD's energies favour large dipoles more than r²SCAN's do, so it probably exaggerates differences between layers. The slab's free faces can set its gap. The melt's height is fixed by an assumed volume for each oxide, which the added thickness mostly repeats.", "note": "This is one small glass. Its step scatters from glass to glass by 0.6 to 1.2 V, depending on the layer, so only the mean of many is a prediction. A state's shares are as our DFT code divides it among the atoms, and another division would give other shares.", "caution": "Some of these results are doubtful; see the notes after them.", "zero_of_the_shifts": "The blank only adds HfO₂ to HfO₂, which should shift nothing, yet its vacuum step lies 0.26 ± 0.05 V from that of the stack with no layer, for an unknown cause. So the zero of these shifts is unsure by about that much, and those from the blank were mostly more negative than the measured ones.", "threshold_shift_of_all_cells_V": {"mean": -0.614, "standard_error": 0.071, "cells": 128, "mean_from_the_stack_with_no_layer": -0.349}, "r2SCAN": {"vacuum_step_hafnia_less_silica_eV": -1.979, "slab_gap_eV": 4.056, "highest_filled_state_shares": {"O": 0.93, "Si": 0.01, "Hf": 0.01, "Li": 0.02, "Dy": 0.03}, "lowest_empty_state_shares": {"O": 0.39, "Si": 0.0, "Hf": 0.61, "Li": 0.0, "Dy": 0.0}, "threshold_shift_V": 0.319, "largest_force_left_eV_per_angstrom": 0.11, "dopants": {"Dy": {"effective_coordination_number": 4.8, "oxygen_bond_angstrom": 2.251, "share_of_its_oxygens_on_Si": 0.5, "share_of_its_oxygens_on_Hf": 0.55}, "Li": {"effective_coordination_number": 3.22, "oxygen_bond_angstrom": 1.991, "share_of_its_oxygens_on_Si": 0.57, "share_of_its_oxygens_on_Hf": 0.36}}, "Si_O_Si_bridges": 42, "oxygens_on_one_Si": 12, "O_O_bonds": 0}, "structure_from_the_learned_potentials": {"cell_angstrom": [10.5, 10.5, 28.0], "elements": "O O O O O O Si O O O O Si O Si O O O O O O Si Si O O O Si O O Si Si O O Si O O O Si Si O O O Si O Si O Si O O O O O Si Si Si O O Si Si O Si O Si O Si O O O Si O O O Si O Hf Hf O O Hf O Hf Hf O O Hf O O Hf O O O O O Hf Hf Hf O O O O O O Hf O Hf O O O Hf O Hf O Hf Hf Hf O O Hf O O O O O O Hf O O O O O O O O Hf O O O Hf Hf O O Hf Hf O O Li Dy Li O Dy O O Dy O Dy O O Li Li O O", "tags": "0111001010010010101010111001010000101100101101000110011100100100110111011222112211222222211111112221222212221112211111212111122211211221212221111111111111111111", "positions_angstrom": [[5.513, 0.102, 5.374], [9.755, 0.496, 9.566], [0.08, 6.441, 12.008], [5.898, 7.078, 10.466], [1.048, 9.253, 6.138], [4.401, 6.578, 8.262], [4.322, 3.236, 9.423], [0.268, 1.223, 5.333], [3.911, 1.364, 14.271], [9.171, 1.807, 7.319], [7.974, 6.078, 5.205], [5.888, 3.695, 11.792], [6.774, 4.021, 6.183], [9.333, 6.546, 7.947], [6.578, 2.291, 11.364], [2.059, 8.61, 8.451], [9.924, 8.596, 10.507], [5.366, 3.629, 8.265], [9.326, 6.372, 9.556], [2.837, 3.448, 8.825], [5.031, 7.75, 9.245], [8.251, 4.642, 5.984], [4.655, 4.128, 10.781], [8.154, 7.229, 11.847], [6.139, 6.863, 13.309], [6.03, 10.327, 8.388], [4.247, 4.987, 6.22], [6.482, 0.134, 9.891], [10.263, 1.562, 8.472], [2.38, 8.681, 10.012], [8.074, 7.434, 7.392], [4.642, 2.486, 5.966], [9.298, 1.867, 5.699], [9.106, 3.44, 5.262], [9.707, 0.163, 12.146], [2.879, 0.58, 5.873], [5.599, 1.028, 10.921], [1.633, 6.038, 11.621], [4.71, 0.629, 7.848], [7.489, 8.835, 5.278], [6.563, 1.155, 14.09], [4.408, 0.924, 6.258], [2.056, 7.309, 10.728], [5.303, 2.153, 14.357], [7.22, 0.104, 7.335], [6.68, 6.544, 11.803], [5.75, 8.758, 8.151], [9.016, 5.047, 7.373], [2.831, 7.26, 6.317], [5.524, 2.902, 15.767], [1.556, 9.934, 10.764], [1.318, 0.357, 6.254], [1.547, 7.996, 7.044], [1.667, 3.289, 10.055], [5.18, 3.429, 13.234], [1.479, 4.795, 10.608], [7.268, 7.373, 5.958], [4.265, 6.544, 6.64], [4.884, 0.198, 12.053], [5.257, 3.793, 6.652], [1.049, 0.831, 7.79], [0.238, 6.513, 15.84], [5.643, 7.14, 5.998], [7.098, 10.354, 5.723], [4.456, 1.746, 10.022], [3.998, 8.765, 10.03], [0.276, 7.023, 7.326], [10.318, 10.124, 10.794], [4.012, 7.183, 16.852], [0.302, 2.86, 9.276], [8.124, 0.929, 5.061], [9.523, 7.122, 10.981], [2.021, 10.046, 19.309], [0.338, 1.947, 22.508], [0.339, 7.202, 22.506], [5.591, 3.1, 22.93], [0.099, 2.555, 17.814], [5.772, 3.558, 17.581], [9.092, 8.351, 22.931], [9.09, 9.787, 21.403], [0.519, 0.855, 18.839], [7.638, 2.485, 17.879], [2.084, 8.349, 22.933], [7.338, 7.203, 22.512], [7.338, 0.698, 20.922], [3.838, 0.697, 20.92], [2.089, 4.536, 21.41], [5.589, 8.351, 22.939], [9.089, 5.909, 22.88], [5.691, 4.802, 19.292], [2.402, 1.863, 18.31], [5.794, 8.436, 15.245], [7.56, 7.462, 14.918], [5.499, 8.621, 17.242], [7.126, 0.827, 18.817], [3.168, 8.973, 13.614], [7.342, 3.424, 21.115], [3.839, 5.949, 20.925], [0.342, 5.94, 20.927], [9.109, 10.375, 19.162], [0.34, 3.414, 21.118], [3.838, 7.2, 22.511], [5.586, 0.66, 22.877], [2.088, 9.785, 21.401], [8.678, 9.045, 15.033], [0.339, 8.664, 21.108], [2.091, 5.907, 22.881], [5.59, 4.54, 21.406], [0.18, 10.383, 17.095], [3.822, 0.503, 18.8], [2.146, 7.235, 18.837], [5.588, 9.788, 21.407], [9.092, 4.538, 21.409], [7.411, 6.199, 18.767], [9.061, 7.59, 19.041], [9.139, 4.955, 19.101], [1.997, 3.663, 17.498], [5.306, 1.904, 18.676], [2.087, 3.096, 22.938], [7.251, 10.042, 17.307], [3.839, 3.423, 21.12], [1.476, 7.025, 14.989], [1.893, 4.754, 19.266], [3.87, 6.163, 18.682], [7.178, 4.978, 17.129], [9.088, 0.657, 22.875], [3.84, 8.671, 21.122], [0.338, 0.69, 20.923], [0.537, 5.233, 16.946], [3.925, 9.866, 17.206], [7.338, 5.95, 20.927], [1.795, 2.996, 15.654], [9.029, 8.984, 17.488], [9.089, 3.099, 22.935], [5.587, 5.909, 22.879], [5.625, 7.295, 18.833], [7.339, 1.954, 22.504], [0.346, 6.356, 18.859], [7.338, 8.671, 21.12], [2.087, 0.655, 22.874], [3.838, 1.95, 22.506], [0.696, 1.383, 15.692], [5.586, 9.939, 19.294], [6.912, 4.929, 11.73], [5.03, 10.026, 13.907], [3.708, 7.152, 14.36], [2.448, 8.486, 17.44], [2.124, 2.411, 11.342], [9.038, 3.789, 16.85], [9.274, 6.146, 15.206], [7.534, 7.517, 16.98], [8.594, 0.51, 13.937], [9.423, 2.09, 15.252], [2.723, 0.525, 12.659], [0.999, 0.261, 14.181], [2.704, 5.753, 12.78], [3.181, 3.892, 12.412], [1.373, 8.871, 14.26], [0.045, 7.634, 17.041], [3.851, 4.481, 17.456]]}, "structure_after_r2SCAN": {"cell_angstrom": [10.5, 10.5, 28.0], "elements": "O O O O O O Si O O O O Si O Si O O O O O O Si Si O O O Si O O Si Si O O Si O O O Si Si O O O Si O Si O Si O O O O O Si Si Si O O Si Si O Si O Si O Si O O O Si O O O Si O Hf Hf O O Hf O Hf Hf O O Hf O O Hf O O O O O Hf Hf Hf O O O O O O Hf O Hf O O O Hf O Hf O Hf Hf Hf O O Hf O O O O O O Hf O O O O O O O O Hf O O O Hf Hf O O Hf Hf O O Li Dy Li O Dy O O Dy O Dy O O Li Li O O", "tags": "0111001010010010101010111001010000101100101101000110011100100100110111011222112211222222211111112221222212221112211111212111122211211221212221111111111111111111", "positions_angstrom": [[5.513, 0.102, 5.374], [9.698, 0.539, 9.567], [-0.018, 6.449, 11.955], [5.866, 7.113, 10.421], [1.048, 9.253, 6.138], [4.401, 6.578, 8.262], [4.312, 3.285, 9.411], [0.268, 1.223, 5.333], [3.754, 1.639, 14.171], [9.171, 1.807, 7.319], [7.974, 6.078, 5.205], [5.87, 3.836, 11.712], [6.774, 4.021, 6.183], [9.333, 6.546, 7.947], [6.581, 2.406, 11.349], [2.059, 8.61, 8.451], [9.952, 8.595, 10.379], [5.366, 3.629, 8.265], [9.261, 6.358, 9.547], [2.837, 3.448, 8.825], [4.992, 7.776, 9.225], [8.251, 4.642, 5.984], [4.678, 4.261, 10.677], [8.1, 7.391, 11.774], [6.029, 7.079, 13.212], [6.03, 10.327, 8.388], [4.247, 4.987, 6.22], [6.467, 0.202, 9.886], [10.263, 1.562, 8.472], [2.36, 8.764, 10.006], [8.074, 7.434, 7.392], [4.642, 2.486, 5.966], [9.298, 1.867, 5.699], [9.106, 3.44, 5.262], [9.644, 0.066, 12.119], [2.879, 0.58, 5.873], [5.606, 1.114, 10.917], [1.549, 6.122, 11.578], [4.71, 0.629, 7.848], [7.489, 8.835, 5.278], [6.418, 1.518, 14.125], [4.408, 0.924, 6.258], [2.009, 7.458, 10.818], [5.12, 2.463, 14.286], [7.22, 0.104, 7.335], [6.645, 6.669, 11.768], [5.75, 8.758, 8.151], [9.016, 5.047, 7.373], [2.831, 7.26, 6.317], [5.191, 3.37, 15.606], [1.515, 10.047, 10.684], [1.318, 0.357, 6.254], [1.547, 7.996, 7.044], [1.633, 3.426, 9.996], [5.054, 3.639, 13.094], [1.453, 4.972, 10.444], [7.268, 7.373, 5.958], [4.265, 6.544, 6.64], [4.911, 0.311, 12.074], [5.257, 3.793, 6.652], [1.049, 0.831, 7.79], [-0.107, 7.06, 15.564], [5.643, 7.14, 5.998], [7.098, 10.354, 5.723], [4.423, 1.813, 10.063], [3.982, 8.815, 10.016], [0.276, 7.023, 7.326], [10.284, 10.121, 10.746], [3.602, 7.815, 16.576], [0.292, 2.887, 9.248], [8.124, 0.929, 5.061], [9.465, 7.17, 10.927], [1.672, 10.753, 19.019], [-0.026, 2.668, 22.201], [-0.026, 7.923, 22.2], [5.227, 3.821, 22.623], [-0.23, 3.237, 17.529], [5.439, 4.207, 17.329], [8.728, 9.073, 22.624], [8.725, 10.508, 21.096], [0.15, 1.518, 18.516], [7.315, 3.133, 17.595], [1.719, 9.071, 22.626], [6.974, 7.924, 22.204], [6.974, 1.419, 20.615], [3.473, 1.419, 20.613], [1.724, 5.257, 21.103], [5.225, 9.072, 22.632], [8.725, 6.63, 22.573], [5.34, 5.479, 19.002], [2.053, 2.443, 17.807], [5.468, 8.878, 14.987], [7.255, 7.922, 14.735], [5.151, 9.242, 16.956], [6.778, 1.47, 18.501], [2.878, 9.289, 13.428], [6.978, 4.145, 20.808], [3.474, 6.67, 20.618], [-0.023, 6.662, 20.62], [8.753, 11.048, 18.854], [-0.024, 4.136, 20.81], [3.474, 7.921, 22.204], [5.221, 1.381, 22.57], [1.723, 10.506, 21.094], [8.384, 9.539, 14.849], [-0.026, 9.386, 20.801], [1.727, 6.629, 22.574], [5.226, 5.262, 21.098], [-0.163, 11.018, 16.795], [3.476, 1.161, 18.481], [1.769, 7.918, 18.548], [5.224, 10.509, 21.1], [8.728, 5.259, 21.102], [7.067, 6.842, 18.466], [8.743, 8.261, 18.751], [8.774, 5.623, 18.815], [1.676, 4.315, 17.169], [4.963, 2.567, 18.424], [1.722, 3.818, 22.631], [6.889, 10.651, 17.012], [3.475, 4.144, 20.814], [1.121, 7.5, 14.674], [1.594, 5.425, 18.958], [3.483, 6.814, 18.389], [6.833, 5.612, 16.807], [8.723, 1.378, 22.568], [3.475, 9.392, 20.815], [-0.026, 1.412, 20.616], [0.198, 5.834, 16.692], [3.588, 10.49, 16.914], [6.973, 6.671, 20.62], [1.506, 3.69, 15.317], [8.692, 9.624, 17.168], [8.725, 3.82, 22.628], [5.222, 6.63, 22.572], [5.249, 7.946, 18.534], [6.975, 2.675, 22.197], [-0.015, 7.021, 18.556], [6.973, 9.393, 20.813], [1.723, 1.376, 22.566], [3.473, 2.671, 22.199], [0.513, 1.998, 15.404], [5.229, 10.604, 18.996], [6.914, 5.055, 11.753], [4.885, 10.343, 13.88], [3.382, 7.493, 14.227], [2.088, 9.139, 17.111], [2.075, 2.645, 11.338], [8.703, 4.386, 16.48], [8.929, 6.607, 14.99], [7.2, 8.124, 16.765], [8.436, 0.945, 13.703], [9.213, 2.623, 14.931], [2.666, 0.78, 12.507], [0.881, 0.799, 13.989], [2.571, 5.842, 12.779], [3.124, 4.042, 12.492], [1.05, 9.332, 13.956], [-0.305, 8.236, 16.704], [3.527, 5.138, 17.14]]}, "notes_on_the_results": {"known_limit": "Where our DFT code holds a lanthanide's 4f shell in the core, it uses pslibrary's PAW files with an added f projector. That projector was set by agreement with VASP, so a repeat in VASP isn't wholly independent. "}, "run_times": ["melt and quench of 2 cells with the learned potential PET-MAD, 64 runs (160 atoms): 2,082 to 7,195 s each on 4 vCPUs (AMD EPYC, Intel Xeon).", "r²SCAN relaxation in our DFT code, 128 runs (160 atoms): 103 to 866 s each on 16 vCPUs (AMD EPYC, Intel Xeon).", "HSE06 single point in our DFT code, 4 runs (160 atoms): 633 to 886 s each on 16 vCPUs (AMD EPYC, Intel Xeon)."]}